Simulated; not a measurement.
{"fragment": "Ni(iPr-amd)", "formula": "NiC8H17N2", "abbreviations": {"iPr-amd": "N,N'-diisopropylacetamidinate, C8H17N2"}, "face": "NiAl(110)", "about": "Part of a network of reactions for the thermal atomic layer deposition of NiAl on itself. The slab was cut from the crystal at rev-vdW-DF2's lattice (a = 2.881 Å), and is 6.2 Å thick, with its lowest 50% of atoms held and Al and Ni outermost. In rev-vdW-DF2 it had the lowest surface energy of 8 endings of 5 low-index faces that aren't polar, each in its smallest cell, at chemical potentials midway between those of the film's equilibria with its two neighbouring solids. In rev-vdW-DF2's tests of this slab with Cl, CO and an adatom, a finer k-mesh than the energies' moved an energy of adsorption by up to 0.02 eV (1.2%), a wider cell (where the site was the same) by 0.01 eV (1.1%), and more held layers by 0.04 eV (2.9%), where the percentages are of those energies' mean size.", "method": "Plane-wave PAW DFT. rev-vdW-DF2 made the structures and vibrations, from starts that learned potentials proposed, and r²SCAN+rVV10, optB88-vdW and RPBE are single points on those structures. optB88-vdW is close kin to rev-vdW-DF2, so their agreement shows little, and RPBE has no dispersion, so it binds large fragments too weakly. A star marks what is adsorbed. Each fragment is alone in its cell on a clean face, where a film that grows is crowded and rough. Energies are electronic, with no zero-point energy unless they say so. The slab is Al56Ni56, with its lowest 56 atoms held, in a cell of 1.64 nm² by 25 Å, with a dipole correction. Its k-mesh is 2×2 shifted for structures and 3×3 for energies, which are extrapolated from a Gaussian smearing of 0.2 eV. Each energy had a search for lower electronic states. rev-vdW-DF2's also tested for a magnet, and the other methods have spin only where it found one. Free molecules and solids were relaxed in rev-vdW-DF2 too, in cells and meshes of their own, and each method has one cutoff for them and the slab. Atoms count as bonded within 1.22 times the sum of their covalent radii plus 0.1 Å, and hollows of different stacking aren't told apart. Wavenumbers are with the slab held still, so by the reduced mass the stretch of a bond to one of its atoms is too low, by up to about half where that atom is much the lighter.", "search": "The learned potential PET-MAD relaxed 112 starts, which were made by docking it at random sites. It then tried 96 changes to the lowest. Another learned potential relaxed 144 more starts. DFT relaxed 4 of the proposed structures.", "known_errors": ["Against 9 binding energies of H, O and small molecules on Ru, Rh and Ir, derived from measurements, the mean absolute error was 0.33 eV (29% of the mean size) in rev-vdW-DF2, 0.49 (43%) in r²SCAN+rVV10, 0.33 (29%) in optB88-vdW and 0.29 (25%) in RPBE. In rev-vdW-DF2, all of them were too strong. RPBE's error is mostly that of NH₃ and two alkanes, which it binds too weakly or not at all. In rev-vdW-DF2, 7 differences between them of over 0.2 eV (0.61 on average) were 25% off, and 100% had the right sign. So rev-vdW-DF2 missed our pass mark (0.2 eV and 25%, with differences under 50% off and 85% right in sign). Trends between faces are barely tested. No measured case had a halogen, a precursor or a large ligand, or was on Mo or a compound.", "In all 26 whole reactions that were checked against tabulated enthalpies (of metal halides, carbonyls and RuO₄), all four methods put the way from the gaseous precursor to the film too far uphill, by a mean 1.6 to 1.9 eV a molecule (47% to 57% of the mean size). Their spread doesn't show this error, and how it's shared among the steps is unknown.", "A random 75 early fragments were searched again, about three times as hard and from another seed. In rev-vdW-DF2 that found a state over 0.1 eV lower (3% of a mean formation energy) in 6 of them, by at most 0.8 eV. The larger ones among them had had about 50 to 65 starts on PET-MAD, where later ones have 112."], "formation_energy_eV": {"reaction": "Ni(solid) + 8 CH4(g) + 2 NH3(g) → Ni(iPr-amd)* + 10.5 H2(g)", "rev-vdW-DF2": 6.1, "r²SCAN+rVV10": 7.07, "optB88-vdW": 5.81, "RPBE": 9.0, "range": "3.19 eV, 46% of their mean size (1.26 eV without RPBE)", "signs": "agree"}, "in_rev-vdW-DF2": {"bonded": "Ni to 2 Al and 2 Ni; N to 1 Al", "bonds_to_the_slab_Å": {"Ni1–Ni(s)": [2.26, 2.44], "Ni1–Al(s)": [2.38, 2.65], "N18–Al(s)": [1.95]}, "own_bonds_Å": {"C2–C6": 1.52, "Ni1–N7": 1.88, "C6–N7": 1.34, "N7–C8": 1.48, "C8–C10": 1.53, "C8–C14": 1.53, "C6–N18": 1.35, "N18–C19": 1.49, "C19–C21": 1.53, "C19–C25": 1.53}, "bader_charge_e": -0.95, "bader_charges_e": {"Ni1": -0.25, "C2": 0.02, "C6": 1.01, "N7": -1.1, "C8": 0.34, "C10": 0.02, "C14": -0.0, "N18": -1.33, "C19": 0.3, "C21": 0.01, "C25": 0.02}, "work_function_eV": {"clean": 4.87, "with_it": 3.92}, "d_band_centre_of_the_bonded_atoms_when_clean_eV": -1.54, "largest_move_of_a_slab_atom_Å": 0.53, "poses_and_their_eV_above_it_on_the_structures_mesh": [["Ni to 2 Al and 2 Ni; N to 1 Al", 0.0], ["Ni to 2 Al and 2 Ni; N to 1 Al", 0.03], ["Ni to 2 Al and 2 Ni", 0.52]], "structure_Å": "Ni1 0.00 0.00 1.47; C2 1.24 2.34 4.85; H3 2.05 1.70 5.20; H4 0.36 2.15 5.48; H5 1.54 3.37 5.00; C6 0.93 2.05 3.39; N7 0.56 0.81 3.07; C8 0.63 -0.27 4.09; H9 0.51 0.16 5.10; C10 1.99 -0.98 4.03; H11 2.07 -1.73 4.83; H12 2.82 -0.27 4.14; H13 2.11 -1.49 3.06; C14 -0.53 -1.24 3.88; H15 -0.49 -1.71 2.87; H16 -1.50 -0.74 3.97; H17 -0.48 -2.06 4.61; N18 1.04 3.03 2.47; C19 1.15 4.46 2.87; H20 1.09 4.99 1.88; C21 2.50 4.92 3.43; H22 2.66 5.98 3.18; H23 2.59 4.83 4.52; H24 3.32 4.34 2.98; C25 -0.07 4.99 3.62; H26 -0.15 4.60 4.65; H27 -0.02 6.09 3.67; H28 -0.99 4.72 3.08; Al(s) -1.29 1.33 -0.01; Al(s) 1.08 -1.93 0.01; Ni(s) -1.35 -1.22 -0.15; Ni(s) 1.31 0.62 -0.26; Al(s) 1.08 2.92 0.52"}, "run_times": ["a search for a fragment's poses with the learned potential PET-MAD (140 atoms): 1,262 s on 16 vCPUs (AMD EPYC).", "relaxations with a learned potential, and not DFT (140 atoms): 40 s on one shared H100.", "rev-vdW-DF2 relaxation of a slab, 5 runs (112 to 140 atoms): 39 to 971 s each on 16 vCPUs (AMD EPYC).", "rev-vdW-DF2 single point on a slab, with a search for lower electronic states, 3 runs (112 to 140 atoms): 30 to 464 s each on 16 vCPUs (AMD EPYC).", "r²SCAN+rVV10 single point on a slab, with a search for lower electronic states, 2 runs (112 to 140 atoms): 181 to 240 s each on 16 vCPUs (AMD EPYC).", "optB88-vdW single point on a slab, with a search for lower electronic states, 2 runs (112 to 140 atoms): 49 to 102 s each on 16 vCPUs (AMD EPYC).", "RPBE single point on a slab, with a search for lower electronic states, 2 runs (112 to 140 atoms): 39 to 71 s each on 16 vCPUs (AMD EPYC).", "rev-vdW-DF2 force constants of an adsorbate by finite differences in the DFT code, 5 runs (140 atoms): 939 to 1,472 s each on 16 vCPUs (AMD EPYC)."]}